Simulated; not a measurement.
{"formula": "C13H8N2O5", "space_group": "Fdd2", "property": "relaxed structure and formation energy", "method": {"name": "r²SCAN+rVV10", "program": "dft", "known_error": "On molecular and organic crystals with hydrogen in our tests, none with a Hubbard U, it put 14 formation energies 0.1 eV per atom below their measured enthalpies, and made volumes 5% too small, on average. Its competing phases and elements may have used any of our builds. Put on one zero, their energies agreed within 0.13 meV per atom in nine of ten, but about one magnetic run in fifty ended in another state."}, "notes": ["The hull is built from a list of measured and predicted phases of these elements, in the same method. Most of those were relaxed by a learned potential and then loosely by DFT, which in a few left the potential's cell as it was.", "The formation energy leaves out zero-point energy, which matters with so much hydrogen.", "The cohesive energy is relative to free atoms, and not to free molecules.", "An organic compound can lie far above the hull and still keep, since its bonds change only over high barriers.", "The groups are judged by their atoms' distances, and leave out bonds to metals.", "A label such as C1 counts that element's sites, in the structure's order.", "The formation energy is relative to graphite, H₂ molecules, O₂ molecules and N₂ molecules.", "Our list of phases has no other structure of this formula, so none was compared.", "In a crystal of molecules, the gap in r²SCAN+rVV10 was typically 35 to 45% narrower than by G₀W₀ in our tests."], "values": {"formation_energy_eV_per_atom": -0.095, "energy_above_hull_meV_per_atom": 473, "cohesive_energy_eV_per_atom": 5.19, "band_gap_eV": 2.4, "gap_is_direct": true, "least_direct_gap_eV": 2.4, "density_g_per_cm3": 1.58, "volume_Å3_per_atom": 10.19, "magnetic_order": "none", "covalent_groups_of_non_metals_per_formula_unit": {"C13H8N2O5": 1}, "dimensions_of_bonding": 0, "is_polar": true, "nearest_neighbours_Å": {"C–H": 1.08, "C–O": 1.23, "O–N": 1.23, "C–C": 1.38}, "neighbours": {"C1": "1 O at 1.23 Å and 2 C at 1.49 Å", "C2": "2 C at 1.39 Å and 1 N at 1.46 Å", "C3, C4, C6 and C7": "1 H at 1.08 Å and 2 C at 1.38 to 1.40 Å (C–C–C 118 to 121°)", "C5": "3 C (2 at 1.40 and 1 at 1.49 Å)", "H1, H2, H3 and H4": "1 C at 1.08 Å", "O1": "1 C at 1.23 Å", "O2 and O3": "1 N at 1.23 Å", "N": "2 O at 1.23 Å (124° apart) and 1 C at 1.46 Å"}, "lowest_mixture_of_other_formulas": [{"formula": "NH4HCO3", "space_group": "Pccn", "share_of_atoms": 0.536, "formation_energy_eV_per_atom": -0.965, "structure_is_from": "the Materials Project"}, {"formula": "C", "share_of_atoms": 0.393}, {"formula": "C3H3O3N3", "space_group": "C2/c", "share_of_atoms": 0.071, "formation_energy_eV_per_atom": -0.711, "structure_is_from": "the Materials Project"}], "energy_above_that_mixture_meV_per_atom": 473}, "structure": {"cell": {"a": 12.626, "b": 30.097, "c": 6.008}, "sites": [["C", "8a", 0, 0, 0], ["C", "16b", -0.0038, 0.1833, 0.5656], ["C", "16b", 0.0287, 0.1694, 0.3557], ["C", "16b", 0.0471, 0.2167, 0.6827], ["C", "16b", 0.0841, 0.4753, 0.6218], ["C", "16b", 0.118, 0.4881, 0.8337], ["C", "16b", 0.1144, 0.1906, 0.26], ["H", "16b", -0.0116, 0.1425, 0.2713], ["H", "16b", 0.0204, 0.2258, 0.8472], ["H", "16b", 0.0806, 0.0154, 0.4202], ["H", "16b", 0.1079, 0.4307, 0.3467], ["O", "8a", 0, 0, 0.7961], ["O", "16b", 0.1144, 0.3297, 0.365], ["O", "16b", 0.1052, 0.1155, 0.8094], ["N", "16b", 0.0938, 0.3389, 0.1709]], "relaxed_in": "r²SCAN+rVV10", "before_relaxation": {"source": "a measured one from the Crystallography Open Database", "space_group": "Fdd2", "cell": {"a": 12.822, "b": 31.074, "c": 6.075}, "sites": [["C", "8a", 0, 0, 0], ["C", "16b", 0.0043, 0.1828, 0.5642], ["C", "16b", 0.0377, 0.1694, 0.3588], ["C", "16b", 0.0498, 0.2166, 0.6775], ["C", "16b", 0.0827, 0.4757, 0.6207], ["C", "16b", 0.1178, 0.4881, 0.829], ["C", "16b", 0.1201, 0.1911, 0.2629], ["H", "16b", 0.0051, 0.1459, 0.286], ["H", "16b", 0.0253, 0.2248, 0.819], ["H", "16b", 0.0852, 0.0114, 0.4032], ["H", "16b", 0.1052, 0.4324, 0.3722], ["O", "8a", 0, 0, 0.7996], ["O", "16b", 0.1074, 0.3302, 0.3568], ["O", "16b", 0.1225, 0.118, 0.8174], ["N", "16b", 0.0833, 0.34, 0.1707]]}}, "measured": ["Measured at 150 K: a = 12.822 Å, b = 31.074 Å and c = 6.075 Å (Organometallics, 2014; COD 4084163). The relaxed volume is 5.7% smaller. In the measured cell, the relaxed fractional coordinates put every atom within 0.26 Å of its measured place."], "notes_on_the_results": {"notes": ["DFT reaches this structure both by itself and after a learned potential has taken the relaxation's first steps. No distortion of lower symmetry was looked for, except any that an order of spins or orbitals brings, so the crystal may be unstable against one.", "Its volume ends 6% smaller than in the measured structure from which it began. The calculation leaves out thermal and zero-point expansion.", "The strongest bonds, judged by their lengths, form separate C₁₃H₈O₅N₂ groups, and the shortest contact between those is H–O at 2.52 Å. Between atoms other than H it is C–O at 2.86 Å.", "No moments survive from a start with parallel spins.", "The band gap is direct, at Γ. The valence bands are as high at a point near k = (0.41, 0, 0), to within 0.01 eV. Here k is in the reciprocal axes of the conventional cell."]}, "run_times": {"relaxation_and_ground_state": ["The learned potential PET-MAD, first guess at the structure, which DFT may not use (56 atoms): 19 s on 4 vCPUs (Intel Xeon).", "r²SCAN+rVV10 single point, 2 runs (56 atoms, spin-polarised): 23 s (20 k-points) and 28 s (15 k-points) on 16 vCPUs (Intel Xeon).", "r²SCAN+rVV10 relaxation, 4 runs (56 atoms): from 20 s (20 k-points, 2 steps) to 45 s (80 k-points, 2 steps) on 16 vCPUs (Intel Xeon), summing to 2.0 min.", "r²SCAN+rVV10 single point with band energies, 2 runs (56 atoms, 20 k-points): 19 s (bands at 11 k-points) and 34 s (bands at 33 k-points) on 16 vCPUs (Intel Xeon).", "Together these used 60 vCPU-minutes."]}}